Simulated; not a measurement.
{"formula": "Ac2ReO6", "space_group": "P2_1/c", "property": "altermagnetism and spin splitting", "method": {"name": "r²SCAN", "program": "dft", "known_error": "Its classing of a given order agreed with a second analysis for all 137 antiferromagnets in our tests, so it is as sure as the calculated order and structure."}, "notes": ["These values belong to the calculated collinear order, which may well not be the real one, and another order would have others.", "The values leave out spin–orbit coupling.", "The remaining notes are on the crystal's structure and ground state.", "The magnetic orders were compared without spin–orbit coupling, which is strong on Re, and can change which is lowest.", "r²SCAN can choose the wrong magnetic order, or give one to a crystal that really has none."], "caution": "The crystal's structure or ground state is in some doubt; see the notes after the results.", "structure": {"cell": {"a": 5.68, "b": 6.449, "c": 9.288, "beta": 121.58}, "sites": [["Ac", "4e", 0.2816, 0.0897, 0.7501], ["Re", "2a", 0, 0, 0], ["O", "4e", 0.1116, 0.048, 0.2331], ["O", "4e", 0.1901, 0.7458, 0.0629], ["O", "4e", 0.3362, 0.1428, 0.0462]], "relaxed_in": "r²SCAN", "starting_structure": "a calculated one from the Open Quantum Materials Database"}, "values": {"is_altermagnet": false, "largest_spin_moment_within_a_sphere_μB": 0.4, "best_other_order_less_best_altermagnet_meV_per_magnetic_atom": -4.2}, "ground_state": {"method": "r²SCAN", "program": "dft", "energy_above_hull_meV_per_atom": 67, "magnetic_order": "antiferromagnetic", "kind_of_order_is_decided_in_this_method": false}, "notes_on_the_results": {"notes": ["In the calculated order, spins are opposed in all of the Re–Re pairs at 5.65 Å and in all at 5.68 Å. The real crystal's pattern can be another.", "It isn't an altermagnet, since a translation takes one spin's atoms to the other's, which makes the two spins' bands the same at every k-point. Of the orders that were searched, the best altermagnet lies 4.2 meV per Re higher. That compares the best order of each sort on the structure and k-points of the search's rougher runs, and so leaves out what each gains by relaxing.", "The remaining notes are on the crystal's structure and ground state.", "The magnetic order is undecided, since the lowest states are too close to rank with confidence.", "The gap depends on the order: in r²SCAN and on the same k-points, another state, with a net moment of 1.0 μB per formula unit, has a gap that is 0.18 eV narrower.", "Without a U, the gap in r²SCAN of a compound with moments on an open d shell can be several times too narrow."]}}